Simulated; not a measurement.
{"step": "Mo(CH2CHCH2)* + H* → Mo* + CH3CHCH2*", "face": "Mo(321)", "about": "Part of a network of reactions for the thermal atomic layer deposition of Mo on itself. The slab was cut from the crystal at rev-vdW-DF2's lattice (a = 3.149 Å), and is 8.2 Å thick, with its lowest 45% of atoms held. It has narrow (110) terraces, between close-packed steps. In rev-vdW-DF2's tests of this slab with Cl, CO and an adatom, a finer k-mesh than the energies' moved an energy of adsorption by up to 0.02 eV (0.9%), a wider cell (where the site was the same) by 0.010 eV (0.5%), and more held layers by 0.007 eV (0.4%), where the percentages are of those energies' mean size.", "method": "Plane-wave PAW DFT in our DFT code. rev-vdW-DF2 made the structures and vibrations, from starts that learned potentials proposed, and r²SCAN+rVV10, optB88-vdW and RPBE are single points on those structures. optB88-vdW is close kin to rev-vdW-DF2, so their agreement shows little, and RPBE has no dispersion, so it binds large fragments too weakly. A star marks what is adsorbed. Each fragment is alone in its cell on a clean face, where a film that grows is crowded and rough. Energies are electronic, with no zero-point energy unless they say so. The slab is Mo66, with its lowest 30 atoms held, in a cell of 1.11 nm² by 25 Å, with a dipole correction. Its k-mesh is 2×2 shifted for structures and 3×3 for energies, which are extrapolated from a Gaussian smearing of 0.2 eV. Each energy had a search for lower electronic states. rev-vdW-DF2's also tested for a magnet, and the other methods have spin only where it found one. Wavenumbers are with the slab held still, so by the reduced mass the stretch of a bond to one of its atoms is too low, by up to about half where that atom is much the lighter. Reactants and products are each at their lowest found, and apart, from runs that aren't among those timed here. Atoms count as bonded within 1.22 times the sum of their covalent radii plus 0.1 Å, and hollows of different stacking aren't told apart.", "search": "The learned potential PET-MAD began 32 scans, and refined the lowest, which it also tried at 24 other places. Another learned potential climbed from 32 copies of the lowest tops. DFT tried 4 of the lowest paths, and a lower one may exist. Moves between sites and conformers are taken to be faster than the step. One calculator jumped between all these structures, which is the likely cause of any warning on its trajectory's energy.", "known_errors": ["Against 15 barriers of small molecules on Ru, Rh, Ir and NiAl, derived from measurements (three are those of functionals that match molecular beams, one of them RPBE), the mean absolute error was 0.41 eV (46% of the mean size) in rev-vdW-DF2, 0.50 (55%) in r²SCAN+rVV10, 0.35 (39%) in optB88-vdW and 0.16 (18%) in RPBE. On average rev-vdW-DF2 put the 7 from the gas 0.56 eV (77%) too low, the 5 splittings on the surface 0.29 eV (31%) too low and the 3 recombinations 0.28 eV (22%) too high. In rev-vdW-DF2, 29 differences between them of over 0.2 eV (0.87 on average) were 58% off, and 86% had the right sign. So rev-vdW-DF2 missed our pass mark (0.2 eV and 25%, with differences under 50% off and 85% right in sign). RPBE met it. Trends between faces are barely tested. No measured case had a halogen, a precursor or a large ligand, or was on Mo or a silicide.", "In all 26 whole reactions that were checked against tabulated enthalpies (of metal halides, carbonyls and RuO₄), all four methods put the way from the gaseous precursor to the film too far uphill, by a mean 1.6 to 1.9 eV a molecule (47% to 57% of the mean size). Their spread doesn't show this error, and how it's shared among the steps is unknown.", "A random 162 steps were searched again on PET-MAD alone, about three times as hard and from another seed. In rev-vdW-DF2 its top was over 0.1 eV lower (about 14% of a typical barrier) in 24, and that much higher in 11. Only 10 of the lower ones were converged saddles that lead to the products, and those were at most 0.5 eV lower.", "As a test of the program alone, VASP made r²SCAN+rVV10 single points on the same structures for 1099 steps of smaller fragments without spin. Its barriers differed from our DFT code's by a mean 0.004 eV (0.6% of their mean size), and by at most 0.03."], "outcome": "The top is a saddle that was converged on DFT's forces, with a negative curvature along its mode. DFT relaxations from its two sides gave the structures before and after it. Those could stop at 0.05 eV/Å, so either may be a shelf and no true minimum. It's the highest point of a path of several stages, not all of which DFT followed.", "top_above_the_reactants_eV": {"rev-vdW-DF2": 1.2, "r²SCAN+rVV10": 1.35, "optB88-vdW": 1.22, "RPBE": 1.24, "range": "0.15 eV, 12% of their mean size (0.15 eV without RPBE)"}, "reaction_energy_eV": {"rev-vdW-DF2": 0.78, "r²SCAN+rVV10": 0.92, "optB88-vdW": 0.77, "RPBE": 0.72, "range": "0.20 eV, 25% of their mean size (0.15 eV without RPBE)", "signs": "agree"}, "rates": {"about": "By transition-state theory, at kT/h over the highest in free energy of the top and the two sides, with no tunnelling, diffusion or count of equivalent paths. Where two fragments meet, a constant is per site, and is to be multiplied by both coverages. The adsorbate's atoms vibrate harmonically on a rigid slab, with imaginary modes and those under 50 cm⁻¹ raised to that, which understates the entropy of what is loosely bound.", "°C": [200, 300, 400], "forward": {"rev-vdW-DF2_zero_point_change_to_the_top_eV": -0.02, "rev-vdW-DF2_prefactor_over_the_top_at_300_°C_per_s": "1.9e+13", "log10_rate_constant_per_s": {"rev-vdW-DF2": [0.6, 2.9, 4.5], "r²SCAN+rVV10": [-1.0, 1.5, 3.3], "optB88-vdW": [0.4, 2.7, 4.3], "RPBE": [0.2, 2.5, 4.2], "range": [1.6, 1.4, 1.2], "range_without_RPBE": [1.6, 1.4, 1.2]}}, "backward": {"rev-vdW-DF2_zero_point_change_to_the_top_eV": -0.13, "rev-vdW-DF2_prefactor_over_the_top_at_300_°C_per_s": "4.0e+12", "log10_rate_constant_per_s": {"rev-vdW-DF2": [9.5, 10.1, 10.5], "r²SCAN+rVV10": [9.3, 9.9, 10.4], "optB88-vdW": [9.2, 9.8, 10.3], "RPBE": [8.5, 9.2, 9.8], "range": [1.0, 0.9, 0.7], "range_without_RPBE": [0.3, 0.3, 0.2]}}}, "in_rev-vdW-DF2": {"apart": {"Mo(CH2CHCH2)*": "Mo to 6 Mo; C to 2 Mo (×2); C to 1 Mo", "H*": "H to 2 Mo", "Mo*": "Mo to 6 Mo", "CH3CHCH2*": "C to 2 Mo (×2); H to 1 Mo"}, "along_the_path": {"before": {"eV_against_the_top_on_the_structures_mesh": -0.8, "parting_Mo1–C7_Å": 2.36, "forming_C2–H10_Å": 3.0, "bonded": "Mo to 6 Mo; C to 1 Mo (×2); C to 2 Mo; H to 3 Mo"}, "top": {"eV_against_the_top_on_the_structures_mesh": 0.0, "parting_Mo1–C7_Å": 2.4, "forming_C2–H10_Å": 1.54, "bonded": "Mo to 6 Mo; C to 1 Mo (×2); C to 2 Mo; H to 1 Mo"}, "after": {"eV_against_the_top_on_the_structures_mesh": -0.47, "parting_Mo1–C7_Å": 2.3, "forming_C2–H10_Å": 1.17, "bonded": "Mo to 6 Mo; C to 1 Mo (×2); C to 2 Mo; H to 1 Mo"}}, "at_the_top": {"bonds_to_the_slab_Å": {"Mo1–Mo(s)": [2.37, 2.65, 2.78, 2.84, 2.96, 3.03], "C2–Mo(s)": [2.27], "C5–Mo(s)": [2.38, 2.45], "C7–Mo(s)": [2.26], "H10–Mo(s)": [1.84]}, "own_bonds_Å": {"C2–C5": 1.48, "Mo1–C7": 2.4, "C5–C7": 1.48}, "bader_charge_e": -0.74, "bader_charges_e": {"Mo1": 0.09, "C2": -0.21, "C5": -0.25, "C7": -0.37}, "work_function_eV": {"clean": 4.45, "with_it": 3.99}, "d_band_centre_of_the_bonded_atoms_when_clean_eV": -0.19, "largest_move_of_a_slab_atom_Å": 0.17, "wavenumbers_cm-1": "1021i 79 89 117 130 188 210 298 373 404 434 541 609 768 824 876 935 1004 1032 1118 1162 1304 1337 1381 1535 2672 2948 2977 3009 3036", "structure_Å": "Mo1 0.00 0.00 0.72; C2 -3.65 2.12 2.01; H3 -2.81 2.79 2.23; H4 -4.55 2.43 2.55; C5 -3.34 0.67 2.10; H6 -4.02 0.08 2.72; C7 -1.93 0.22 2.12; H8 -1.73 -0.55 2.88; H9 -1.23 1.09 2.24; H10 -3.49 2.69 0.59; Mo(s) 1.33 -1.68 -1.42; Mo(s) -0.74 0.20 -1.53; Mo(s) 0.28 2.59 -0.69; Mo(s) 2.28 0.72 -0.69; Mo(s) -2.73 -0.56 0.16; Mo(s) -0.66 -2.47 0.02; Mo(s) -4.63 1.33 0.12"}}, "run_times": ["a search for a fragment's poses with the learned potential PET-MAD (75 atoms): 855 s on 16 vCPUs (Intel Xeon).", "a search for a step's saddles with the learned potential PET-MAD (76 atoms): 1,998 s on 16 vCPUs (AMD EPYC).", "rev-vdW-DF2 search for a saddle and its ends in our DFT code, with the learned potential PET-MAD choosing the steps, 2 runs (76 atoms): 974 to 2,245 s each on 16 vCPUs (AMD EPYC, Intel Xeon).", "rev-vdW-DF2 relaxation of a slab in our DFT code (66 atoms): 29 s on 16 vCPUs (AMD EPYC).", "rev-vdW-DF2 single point on a slab in our DFT code, with a search for lower electronic states, 3 runs (66 to 76 atoms): 16 to 1,269 s each on 16 vCPUs (AMD EPYC, Intel Xeon).", "r²SCAN+rVV10 single point on a slab in our DFT code, with a search for lower electronic states, 2 runs (66 to 76 atoms): 117 to 283 s each on 16 vCPUs (AMD EPYC, Intel Xeon).", "optB88-vdW single point on a slab in our DFT code, with a search for lower electronic states, 2 runs (66 to 76 atoms): 36 to 116 s each on 16 vCPUs (AMD EPYC, Intel Xeon).", "RPBE single point on a slab in our DFT code, with a search for lower electronic states, 2 runs (66 to 76 atoms): 34 to 134 s each on 16 vCPUs (AMD EPYC, Intel Xeon).", "searches for saddles and their ends with a learned potential, and not DFT (76 atoms): 27 s on one shared H100.", "rev-vdW-DF2 force constants of an adsorbate by finite differences in our DFT code, 2 runs (76 atoms): 473 to 1,582 s each on 16 vCPUs (AMD EPYC, Intel Xeon)."]}